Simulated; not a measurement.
{"title": "C in place of Si, by its depth in Si(111)-2×2 with adatoms", "sort": "surface segregation", "process": "epitaxy on Si from the vapour, or its doping, pretreatment or contamination", "equation": "C (deep) + Si (shallow) → C (shallow) + Si (deep)", "surface": "Si(111)-2×2 with adatoms: one adatom over a second-layer atom (the T4 site) and one rest atom in each 2×2 unit, as a model of the clean face's larger reconstruction. It is clean.", "series": [{"series": "surface segregation, as the face changes (dopant: C; crystal: Si; cover: none)", "what_changes": "the face", "here": "(111)-2×2 with adatoms"}, {"series": "surface segregation, as the dopant changes (crystal: Si; face: (111)-2×2 with adatoms; cover: none)", "what_changes": "the dopant", "here": "C"}, {"series": "surface segregation, as the crystal changes (dopant: C; face: (111)-2×2 with adatoms; cover: none)", "what_changes": "the crystal", "here": "Si"}], "method": {"slab": "The slab has 10 atomic layers, and was built at the bulk's r²SCAN+rVV10 lattice constants. Its lowest two layers are held, as is the underside's ending of H. The top's reconstruction and cover were chosen, and weren't tested against others. The dopant was relaxed from the lattice's sites. No other form, such as an interstitial, was searched for. For this record DFT relaxed all but the 36 held atoms of the slab's 135 (Si₁₂₂CH₁₂), in a periodic cell of 13.31 by 13.31 Å at 60° (1.54 nm²) that is 27.5 Å high.", "dft": "Plane-wave PAW DFT in our DFT code, with a cutoff of 510 eV (around which the plane waves fade out), a 2×2 mesh of k-points shifted from Γ by 0.5 and 0.5 of a step, Gaussian smearing of 0.02 eV and a dipole correction. Structures were converged on r²SCAN+rVV10's own forces, to 0.03 eV/Å unless a doubt says otherwise, by our optimiser, in which a learned potential only chooses the next point. Each energy is then a single point with a search for lower electronic states, magnetic ones included. The values in HSE06-D3(BJ), rev-vdW-DF2 and RPBE are such single points on r²SCAN+rVV10's structures, and not those methods' own minima or saddles. RPBE has no dispersion term, so can put a state that dispersion binds, as it does a large adsorbed molecule, far too high.", "search": "Each slab was relaxed by DFT from the built lattice, with no search for rebuilt forms, so a lower form may exist."}, "known_errors": ["This sort of step missed our check against measurements. Against 6 measured segregation enthalpies on Si(001) and Ge(001), r²SCAN+rVV10 was off by 0.29 eV on average (53% of their mean size), and too low in 4. On the same structures the error was 0.30 eV (53%) in HSE06-D3(BJ), 0.26 eV (47%) in rev-vdW-DF2, 0.28 eV (51%) in RPBE. Of 9 differences over 0.3 eV between those cases, r²SCAN+rVV10 had the right sign in 8, and was off by 0.39 eV (72%) on average. The references are all one laboratory's, from growth that may not have reached equilibrium, and no compound was checked.", "On our structures, mostly of non-metals, VASP's single points repeated 133 of r²SCAN+rVV10's barriers to 0.008 eV on average (1% of their mean size), and 159 reaction energies to 0.012 eV (1%). A finer k-mesh moved such values by under 0.01 eV on average (under 1%), and by 0.17 eV at most.", "Segregation energies can depend more on the k-mesh than that average, where the dopant gives a carrier. A dopant can also give its carrier to the surface's own states, and its energy then needn't have levelled off by the deep reference's layer.", "Energies are electronic ones, extrapolated to no smearing, with no zero-point, thermal or entropy terms and no spin–orbit coupling. They hold for this slab and coverage, and the slab's size wasn't varied for this case."], "values": [{"quantity": "segregation energy to an adatom's place", "definition": "The neutral slab's energy with the C atom there, less that with it in the sixth atomic layer, so it's negative where the shallower site is favoured. There is one C atom to 154 Å² of the face, so neither state is the dilute bulk's. Where a layer has several such sites, the lowest counts.", "eV": {"r²SCAN+rVV10": 1.46, "HSE06-D3(BJ)": 1.46, "rev-vdW-DF2": 1.46, "RPBE": 1.35}, "agreement": "The slab's 3 methods with dispersion agree on the sign, and span 0.00 eV, or 0% of r²SCAN+rVV10's value. RPBE, without dispersion, has the same sign as r²SCAN+rVV10."}, {"quantity": "segregation energy to the top atomic layer (a site that bears an adatom)", "definition": "As for the value before, at this site.", "eV": {"r²SCAN+rVV10": 0.91, "HSE06-D3(BJ)": 0.94, "rev-vdW-DF2": 0.82, "RPBE": 0.76}, "agreement": "The slab's 3 methods with dispersion agree on the sign, and span 0.12 eV, or 13% of r²SCAN+rVV10's value. RPBE, without dispersion, has the same sign as r²SCAN+rVV10."}, {"quantity": "segregation energy to the top atomic layer (a threefold site)", "definition": "As for the value before, at this site.", "eV": {"r²SCAN+rVV10": -0.61, "HSE06-D3(BJ)": -0.5, "rev-vdW-DF2": -0.45, "RPBE": -0.56}, "agreement": "The slab's 3 methods with dispersion agree on the sign, and span 0.16 eV, or 26% of r²SCAN+rVV10's value. RPBE, without dispersion, has the same sign as r²SCAN+rVV10."}, {"quantity": "segregation energy to the second atomic layer", "definition": "As for the value before, at this site.", "eV": {"r²SCAN+rVV10": -0.25, "HSE06-D3(BJ)": -0.36, "rev-vdW-DF2": -0.21, "RPBE": -0.21}, "agreement": "The slab's 3 methods with dispersion agree on the sign, and span 0.15 eV, or 60% of r²SCAN+rVV10's value. RPBE, without dispersion, has the same sign as r²SCAN+rVV10."}, {"quantity": "segregation energy to the third atomic layer", "definition": "As for the value before, at this site.", "eV": {"r²SCAN+rVV10": -0.24, "HSE06-D3(BJ)": -0.19, "rev-vdW-DF2": -0.22, "RPBE": -0.26}, "agreement": "The slab's 3 methods with dispersion agree on the sign, and span 0.05 eV, or 21% of r²SCAN+rVV10's value. RPBE, without dispersion, has the same sign as r²SCAN+rVV10."}], "notes": ["HSE06-D3(BJ)'s values are less sure, since the program warned of the state “C in the top atomic layer (a site that bears an adatom)” (dispersion reference change)."], "states": {"about": "All of these are r²SCAN+rVV10's, unless a key names another method. An atom's number is its place in the cell, and a bonded neighbour is any atom within about 1.3 times the sum of the covalent radii, which at a saddle can be a mere contact. Bader's charges are left out where their basins were doubtful, and on a slab with covalent bonds between like atoms, where their signs can mislead. Löwdin's are on another scale, and are too positive by the electrons that their orbitals miss, as their mean shows. A slab's gap and edges are those of the whole thin slab at its k-points, surface states and underside included, so they aren't the material's own. Those points omit Γ, so they can overstate even the slab's gap, and serve only to compare states. The dipole is the whole cell's, and is positive where its positive end is on top.", "each": [{"state": "C in an adatom's place", "formula": "Si₁₂₂CH₁₂", "forms_relaxed_by_dft": 1, "bonded_neighbours_Å": {"C134": "Si2 1.99, Si16 1.99, Si4 2.00, Si6 2.02"}, "loewdin_charges_e": {"C134": -0.6, "mean of all atoms": 0.04}, "gap_eV": {"r²SCAN+rVV10": 0.79, "HSE06-D3(BJ)": 1.14}, "band_edges_from_the_vacuum_eV": {"r²SCAN+rVV10": {"highest_filled": -5.18, "lowest_empty": -4.4}, "HSE06-D3(BJ)": {"highest_filled": -5.32, "lowest_empty": -4.18}}, "dipole_e_Å": -0.28, "positions_Å": "Si2 9.03 0.28 20.70; Si4 11.89 1.93 20.70; Si6 9.03 3.59 20.71; Si16 9.97 1.96 19.33; C134 9.99 1.92 21.32"}, {"state": "C in the top atomic layer (a site that bears an adatom)", "formula": "Si₁₂₂CH₁₂", "forms_relaxed_by_dft": 1, "bonded_neighbours_Å": {"C6": "Si16 1.95, Si20 2.02, Si17 2.02, Si134 2.11"}, "loewdin_charges_e": {"C6": -0.75, "mean of all atoms": 0.04}, "gap_eV": {"r²SCAN+rVV10": 0.55, "HSE06-D3(BJ)": 0.81}, "band_edges_from_the_vacuum_eV": {"r²SCAN+rVV10": {"highest_filled": -5.04, "lowest_empty": -4.49}, "HSE06-D3(BJ)": {"highest_filled": -5.14, "lowest_empty": -4.33}}, "dipole_e_Å": -0.27, "positions_Å": "C6 8.98 3.67 20.47; Si16 9.83 2.20 19.52; Si17 6.98 3.70 20.17; Si20 9.95 5.42 20.17; Si134 9.78 2.29 21.85"}, {"state": "C in the top atomic layer (a threefold site)", "formula": "Si₁₂₂CH₁₂", "forms_relaxed_by_dft": 1, "bonded_neighbours_Å": {"C3": "Si14 1.85, Si15 1.85, Si17 1.85"}, "loewdin_charges_e": {"C3": -0.94, "mean of all atoms": 0.04}, "gap_eV": {"r²SCAN+rVV10": 0.7, "HSE06-D3(BJ)": 1.0}, "band_edges_from_the_vacuum_eV": {"r²SCAN+rVV10": {"highest_filled": -4.94, "lowest_empty": -4.24}, "HSE06-D3(BJ)": {"highest_filled": -5.05, "lowest_empty": -4.04}}, "dipole_e_Å": -0.15, "positions_Å": "C3 5.55 1.92 20.41; Si14 6.46 0.34 20.16; Si15 3.71 1.92 20.16; Si17 6.46 3.51 20.16"}, {"state": "C in the second atomic layer", "formula": "Si₁₂₂CH₁₂", "forms_relaxed_by_dft": 2, "bonded_neighbours_Å": {"C16": "Si28 1.92, Si6 2.07, Si4 2.08, Si2 2.08, Si134 2.12"}, "loewdin_charges_e": {"C16": -0.74, "mean of all atoms": 0.04}, "gap_eV": {"r²SCAN+rVV10": 0.83, "HSE06-D3(BJ)": 1.15}, "band_edges_from_the_vacuum_eV": {"r²SCAN+rVV10": {"highest_filled": -5.08, "lowest_empty": -4.25}, "HSE06-D3(BJ)": {"highest_filled": -5.21, "lowest_empty": -4.06}}, "dipole_e_Å": -0.16, "positions_Å": "Si2 9.02 0.26 20.48; Si4 11.91 1.92 20.48; Si6 9.02 3.59 20.48; C16 9.98 1.93 19.70; Si28 9.99 1.92 17.79; Si134 9.98 1.92 21.83"}, {"state": "C in the third atomic layer", "formula": "Si₁₂₂CH₁₂", "forms_relaxed_by_dft": 2, "bonded_neighbours_Å": {"C28": "Si16 1.91, Si38 1.99, Si40 2.00, Si42 2.00"}, "loewdin_charges_e": {"C28": -0.78, "mean of all atoms": 0.04}, "gap_eV": {"r²SCAN+rVV10": 0.44, "HSE06-D3(BJ)": 0.69}, "band_edges_from_the_vacuum_eV": {"r²SCAN+rVV10": {"highest_filled": -5.06, "lowest_empty": -4.62}, "HSE06-D3(BJ)": {"highest_filled": -5.14, "lowest_empty": -4.45}}, "dipole_e_Å": -0.21, "positions_Å": "Si16 9.98 1.93 19.28; C28 9.99 1.92 17.37; Si38 10.96 0.24 16.93; Si40 8.04 1.92 16.93; Si42 10.96 3.61 16.93"}, {"state": "C in the sixth atomic layer", "formula": "Si₁₂₂CH₁₂", "forms_relaxed_by_dft": 2, "bonded_neighbours_Å": {"C63": "Si75 2.00, Si53 2.00, Si52 2.00, Si49 2.00"}, "loewdin_charges_e": {"C63": -0.79, "mean of all atoms": 0.04}, "gap_eV": {"r²SCAN+rVV10": 0.77, "HSE06-D3(BJ)": 1.09}, "band_edges_from_the_vacuum_eV": {"r²SCAN+rVV10": {"highest_filled": -5.11, "lowest_empty": -4.33}, "HSE06-D3(BJ)": {"highest_filled": -5.23, "lowest_empty": -4.14}}, "dipole_e_Å": -0.23, "positions_Å": "Si49 4.61 0.30 14.36; Si52 7.42 1.92 14.36; Si53 4.61 3.54 14.36; C63 5.55 1.92 13.65; Si75 5.55 1.92 11.65"}]}, "run_times": ["r²SCAN+rVV10 relaxation in our DFT code, with the learned potential PET-MAD choosing the steps, 9 runs (135 atoms): 154 to 319 s each on 16 vCPUs (AMD EPYC 9755, AMD EPYC 9R45, Intel Xeon 6975P-C, Intel Xeon Platinum 8259CL).", "r²SCAN+rVV10 single point in our DFT code, with a search for lower electronic states, 9 runs (135 atoms): 162 to 604 s each on 16 vCPUs (AMD EPYC, Intel Xeon).", "rev-vdW-DF2 single point in our DFT code, with a search for lower electronic states, 6 runs (135 atoms): 110 to 279 s each on 16 vCPUs (AMD EPYC, Intel Xeon).", "RPBE single point in our DFT code, with a search for lower electronic states, 6 runs (135 atoms): 91 to 223 s each on 16 vCPUs (AMD EPYC, Intel Xeon).", "HSE06-D3(BJ) single point in our DFT code, with a search for lower electronic states, 6 runs (135 atoms): 493 to 1,432 s each on 16 vCPUs (AMD EPYC, Intel Xeon)."]}